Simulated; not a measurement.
{"formula": "V3CrFe2", "space_group": "P4/mmm", "property": "plasma frequency and Fermi velocity", "method": {"name": "r²SCAN", "program": "The DFT code and BoltzTraP2 26.3.1", "known_error": "In our tests on 28 metals, its plasma frequencies missed the measured ones by 13% in the median and were mostly too high, most of all in the magnets Fe and FeSn, at 1.7 and 2.6 times the measured."}, "notes": ["BoltzTraP2 interpolated the bands from 612 irreducible k-points. The sums over the Fermi surface are at 300 K, without spin–orbit coupling. The plasma frequency is Drude's, unscreened. All electrons are taken to have one mean free path λ, which isn't calculated. Correlations that make electrons heavier are left out.", "These are the figures of the magnetic order that is given, and can change much with that order.", "The remaining notes are on the crystal's structure and ground state.", "r²SCAN puts the magnetic metals Cr, Fe and Co too low in energy beside many of their compounds, so one that has been made can seem unstable, most of all where that element is among its competing phases.", "r²SCAN can give a metal moments that are too large, or that the real one lacks, and can choose the wrong order.", "r²SCAN's large moments on V made several metals' volumes over 5% too large in our tests."], "structure": {"cell": {"a": 2.949, "c": 8.833}, "sites": [["V", "1a", 0, 0, 0], ["V", "2g", 0, 0, 0.3328], ["Cr", "1d", 0.5, 0.5, 0.5], ["Fe", "2h", 0.5, 0.5, 0.1684]], "relaxed_in": "r²SCAN", "starting_structure": "a calculated one from the Alexandria database"}, "values": {"plasma_frequency_eV": 4.47, "rms_fermi_velocity_1e5_m_per_s": 3.97, "resistivity_times_mean_free_path_1e-16_ohm_m2": 10.3, "lowest_plasma_frequency_eV": 4.34, "highest_plasma_frequency_eV": 4.73, "resistivity_times_mean_free_path_along_best_axis_1e-16_ohm_m2": 9.05, "resistivity_times_mean_free_path_along_worst_axis_1e-16_ohm_m2": 11.1, "spin_polarisation_of_current_percent": 28}, "ground_state": {"method": "r²SCAN", "program": "dft", "energy_above_hull_meV_per_atom": 11, "magnetic_order": "ferrimagnetic"}, "notes_on_the_results": {"notes": ["The plasma frequency is 4.34 eV in the ab plane and 4.73 along c, with a root mean square of 4.47.", "The resistivity times λ is 11.1 × 10⁻¹⁶ Ω m² in the ab plane and 9.05 along c, with a harmonic mean of 10.3.", "The mean plasma frequency is 3.58 eV for the majority spin and 2.68 eV for the minority spin, which add in squares. In these sums the two spins have 0.32 and 0.30 states per eV and atom, with root-mean-square velocities of 4.42 and 3.43 × 10⁵ m/s. With one relaxation time, the current's spin polarisation is 28%, in favour of the majority spin."]}, "run_times": {"this_property": ["r²SCAN single point with band energies (6 atoms, 1,152 k-points, bands at 105 k-points, spin-polarised): 32 s on 4 vCPUs (Intel Xeon).", "r²SCAN single point with band energies, 4 runs (6 atoms, 1,152 k-points, spin-polarised): from 9 s (bands at 243 k-points) to 16 s (bands at 320 k-points) on 16 vCPUs, summing to 49 s.", "BoltzTraP2, band interpolation and Boltzmann transport, 3 runs (6 atoms, 13 bands): from 7 s (105 irreducible k-points) to 12 s (612 irreducible k-points) on 4 vCPUs (Intel Xeon), summing to 26 s.", "Together these used 17 vCPU-minutes."]}}